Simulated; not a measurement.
{"formula": "Ce3PuO4Cl4", "space_group": "P4mm", "property": "relaxed structure and formation energy", "method": {"name": "r²SCAN+U (U = 1 eV on Ce and 1 eV on Pu)", "program": "dft", "known_error": "On 18 oxides and halides of Np and Pu in our tests, each left out of the fit of its elements' energies, it missed measured formation enthalpies by 0.04 eV per atom on average, but, partly against estimated enthalpies, it put some halides 0.05 to 0.27 too low."}, "notes": ["A learned potential took the relaxation's first steps, and DFT finished it. No distortion of lower symmetry was looked for, except any that an order of spins or orbitals brings, so the crystal may be unstable against one.", "The values with spin–orbit coupling rest on a further run, with no atom moved and the spins started along c. All the others leave it out.", "The hull is built from a list of measured and predicted phases of these elements, in the same method. Most of those were relaxed by a learned potential and then loosely by DFT, which in a few left the potential's cell as it was.", "The energies of the metals with a U, and of O₂, F₂ and Cl₂, each have a shift that is fitted to measured formation enthalpies.", "The density takes Pu's mass number as 244.", "A label such as Ce1 counts that element's sites, in the structure's order.", "The formation energy is relative to Ce's fitted energy, Pu's fitted energy, O₂'s fitted energy and Cl₂'s fitted energy.", "Our list of phases has no other structure of this formula, so none was compared.", "The moments on plutonium are the spins alone, without the orbital moment, which opposes the spin and is usually as large or larger. The real moments on plutonium, and their order, may be quite different, or they may vanish. With five 5f electrons plutonium's real moment is about 1 μB at most, and with six it is zero, so a larger spin here doesn't mean a larger real moment.", "Plutonium has no stable isotope, so this crystal is radioactive.", "The formation energy isn't corrected for spin–orbit coupling.", "In our tests on UO₂, CeO₂ and CeF₃, the gap in r²SCAN+U was about 1 to 3 eV too narrow (against the measured gaps in Chen and Kaltsoyannis, J. Phys. Chem. C 126, 11426, 2022; Lukens et al., Chemical Science, 2023; and Itoh et al., Journal of Luminescence, 2009).", "r²SCAN+U can choose the wrong magnetic order, or give one to a crystal that really has none."], "caution": "Some of these results are doubtful; see the notes after them.", "structure": {"cell": {"a": 4.064, "c": 13.78}, "sites": [["Ce", "1a", 0, 0, 0], ["Ce", "1a", 0, 0, 0.4974], ["Ce", "1b", 0.5, 0.5, 0.6723], ["Pu", "1b", 0.5, 0.5, 0.1738], ["O", "2c", 0.5, 0, 0.0871], ["O", "2c", 0.5, 0, 0.5846], ["Cl", "1a", 0, 0, 0.269], ["Cl", "1a", 0, 0, 0.7694], ["Cl", "1b", 0.5, 0.5, 0.3992], ["Cl", "1b", 0.5, 0.5, 0.9022]], "relaxed_in": "r²SCAN+U (U = 1 eV on Ce and 1 eV on Pu)", "before_relaxation": {"source": "a calculated one, made by putting other elements into a structure from the Materials Project or the Crystallography Open Database and relaxing it with the learned potential PET-OMat", "space_group": "P4mm", "cell": {"a": 4.057, "c": 13.765}, "sites": [["Ce", "1a", 0, 0, 0], ["Ce", "1a", 0, 0, 0.4931], ["Ce", "1b", 0.5, 0.5, 0.6683], ["Pu", "1b", 0.5, 0.5, 0.1703], ["O", "2c", 0.5, 0, 0.0833], ["O", "2c", 0.5, 0, 0.5806], ["Cl", "1a", 0, 0, 0.2665], ["Cl", "1a", 0, 0, 0.7649], ["Cl", "1b", 0.5, 0.5, 0.3967], ["Cl", "1b", 0.5, 0.5, 0.8972]]}}, "values": {"formation_energy_eV_per_atom": -3.431, "energy_above_hull_meV_per_atom": 1, "band_gap_eV": 0.76, "gap_is_direct": true, "least_direct_gap_eV": 0.76, "density_g_per_cm3": 6.35, "volume_Å3_per_atom": 18.97, "magnetic_order": "ferromagnetic", "kind_of_order_is_decided_in_this_method": false, "net_moment_μB_per_formula_unit": 8.0, "band_gap_with_spin_orbit_eV": 0.89, "dimensions_of_bonding": 3, "is_polar": true, "nearest_neighbours_Å": {"Ce–O": 2.36, "Pu–O": 2.36, "Pu–Cl": 3.11, "Ce–Cl": 3.15}, "neighbours": {"Ce1, Ce2 and Ce3": "4 O at 2.36 Å and 5 Cl at 3.15 to 3.18 Å [1 more Cl at 3.71 to 3.76 Å]", "Pu": "4 O at 2.36 Å and 5 Cl (1 at 3.11 and 4 at 3.16 Å) [1 more Cl at 3.74 Å]", "O1": "2 Pu at 2.36 Å and 2 Ce at 2.36 Å", "O2": "4 Ce at 2.36 Å", "Cl1": "1 Ce at 3.15 Å and 4 Pu at 3.16 Å", "Cl2 and Cl4": "5 Ce at 3.17 to 3.18 Å", "Cl3": "1 Pu at 3.11 Å and 4 Ce at 3.18 Å"}, "shortest_distances_of_other_pairs_Å": {"Ce–Pu": 3.74, "Ce–Ce": 3.75}, "lowest_mixture_of_other_formulas": [{"formula": "CeOCl", "space_group": "P4/nmm", "share_of_atoms": 0.75, "formation_energy_eV_per_atom": -3.513, "structure_is_from": "the Materials Project"}, {"formula": "PuOCl", "space_group": "P4/nmm", "share_of_atoms": 0.25, "formation_energy_eV_per_atom": -3.19, "structure_is_from": "the Materials Project"}], "energy_above_that_mixture_meV_per_atom": 1}, "notes_on_the_results": {"notes": ["Through their 4 O and 5 Cl, Ce1 and Ce2 each share faces with 4 Ce, edges with 4 Ce and 4 Pu, and corners with 4 Ce. Through its 4 O and 5 Cl, Ce3 shares faces with 4 Ce, edges with 8 Ce, and corners with 4 Ce. Through its 4 O and 5 Cl, Pu shares faces with 4 Pu, edges with 8 Ce, and corners with 4 Pu.", "The magnetic order is undecided, since the lowest states are too close to rank with confidence.", "An order of the f orbitals strains the crystal by up to 0.2% and shifts atoms by up to 0.03 Å, which is averaged out in the structure that is given. Before that averaging, Pu has 4 O (1 at 2.33, 2 at 2.36 and 1 at 2.38 Å).", "Occupations of the f shells' natural orbitals, out of 1 for each spin, with U = 1 eV on Ce and 1 eV on Pu: Ce1, majority 0.99, 0.03, 0.02 × 3, 0.01 × 2 and minority 0.02 × 3, 0.01 × 4; Ce2, majority 0.99, 0.03, 0.02 × 3, 0.01 × 2 and minority 0.02 × 4, 0.01 × 3; Ce3, majority 0.99, 0.03, 0.02 × 3, 0.01 × 2 and minority 0.02 × 4, 0.01 × 3; Pu, majority 0.99 × 5, 0.06, 0.05 and minority 0.04, 0.03 × 2, 0.02 × 3, 0.01. These 5f orbitals are found without spin–orbit coupling, which would mix them, so the real states are combinations of them.", "The electrons with a U may settle in several states, and this is the lowest that a search found in this cell. The orbitals with a U have less symmetry than the starting structure, and the atoms were free to follow. The moment on Ce is the spin alone, without the orbital moment, which opposes the spin and is usually larger.", "The band gap is direct, at Γ. Both edges of the gap belong to the majority spin. The valence bands are as high at Z, to within 0.01 eV."]}, "run_times": {"relaxation_and_ground_state": ["r²SCAN+U single point, 21 runs (12 atoms, spin-polarised): from 51 s (24 k-points, light settings) to 5.2 min (50 k-points) on 4 vCPUs, summing to 49 min.", "r²SCAN+U single point, 28 runs (spin-polarised): from 23 s (24 atoms, 36 k-points, light settings) to 3.6 min (12 atoms, 192 k-points) on 16 vCPUs, summing to 28 min.", "r²SCAN+U search for the lowest filling of the orbitals, 3 runs (12 atoms, spin-polarised, light settings): from 85 s (12 k-points) to 9.3 min (16 k-points) on 4 vCPUs (Intel Xeon), summing to 17 min.", "r²SCAN+U relaxation, 7 runs (spin-polarised): from 88 s (12 atoms, 84 k-points, 4 steps) to 5.8 min (24 atoms, 84 k-points, 2 steps) on 16 vCPUs, summing to 26 min.", "r²SCAN+U single point, with its SCF unconverged (12 atoms, 36 k-points, spin-polarised): 4.3 min on 4 vCPUs (AMD EPYC).", "r²SCAN+U single point with band energies, 2 runs (12 atoms, 168 k-points, spin-polarised): 57 s (bands at 20 k-points) and 1.8 min (bands at 162 k-points) on 16 vCPUs (AMD EPYC).", "r²SCAN+U single point with band energies (12 atoms, 50 k-points, bands at 17 k-points, spin-polarised): 3.4 min on 4 vCPUs (Intel Xeon).", "r²SCAN+U+SOC single point with band energies, 2 runs (12 atoms, 50 k-points): 3.0 min (bands at 17 k-points) and 11 min (with a search for the band edges over many further k-points) on 16 vCPUs.", "Together these used 24 vCPU-hours."]}}